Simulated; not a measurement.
{"formula": "BaPd(PO4)2", "space_group": "R-3", "property": "band gap under pressure", "method": {"name": "r²SCAN, from cells of slightly less and more volume with the shape and atoms relaxed, at 0 K", "program": "dft", "known_error": "In our tests of r²SCAN on nine mostly stiff crystals without moments, the gap's dE/d ln V was on average 1.0 eV from the measured one and its dE/dP 7 meV per GPa, though a soft crystal's error per GPa can be many times that."}, "notes": ["The remaining notes are on the crystal's structure and ground state.", "In our tests on compounds of Rh, Ir, Pd, Pt or Au with oxygen or a halogen, the gap in r²SCAN was typically 30 to 50% narrower than HSE06's, which may itself be too wide."], "structure": {"cell": {"a": 4.775, "c": 23.017}, "sites": [["Ba", "3a", 0, 0, 0], ["Pd", "3b", 0, 0, 0.5], ["P", "6c", 0, 0, 0.2383], ["O", "6c", 0, 0, 0.3044], ["O", "18f", 0.0143, 0.3653, 0.8853]], "relaxed_in": "r²SCAN", "starting_structure": "a calculated one from the Alexandria database"}, "values": {"gap_slope_with_pressure_meV_per_GPa": 15.6, "gap_slope_with_log_volume_eV": -1.0, "least_direct_gap_slope_with_log_volume_eV": -1.11, "hydrostatic_bulk_modulus_GPa": 64.2}, "ground_state": {"method": "r²SCAN", "program": "dft", "energy_above_hull_meV_per_atom": 2, "band_gap_eV": 2.0, "magnetic_order": "none"}, "notes_on_the_results": {"notes": ["With 2% less and more volume (steps of 0.02 in ln V), and the shape and atoms relaxed, the pressure changes by +1.35 and −1.22 GPa, which is a bulk modulus of 64.2 GPa. Each 1% of volume changes a by 0.16% and c by 0.67%.", "The r²SCAN gap changes by +20 meV when squeezed and by −20 meV when stretched, so dE/d ln V is −1.00 eV and dE/dP is 15.6 meV per GPa.", "The least direct gap changes by +22 meV when squeezed and by −22 meV when stretched, so its dE/d ln V is −1.11 eV and its dE/dP is 17.3 meV per GPa."]}, "run_times": {"this_property": ["r²SCAN relaxation in a fixed cell, 5 runs (12 atoms, 256 k-points): from 6 s (1 step) to 14 s (5 steps) on 16 vCPUs, summing to 44 s.", "r²SCAN single point with band energies, 3 runs (12 atoms, 64 k-points, bands at 34 k-points): 8 to 9 s each on 4 vCPUs (AMD EPYC), summing to 25 s.", "Together these used 13 vCPU-minutes."]}}